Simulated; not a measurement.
{"formula": "Nb5AlP2", "space_group": "I4/mcm", "property": "electric field gradients and quadrupole couplings", "method": {"name": "r²SCAN", "program": "dft", "known_error": "In our tests on 74 crystals, 83 quadrupole couplings of various elements lay typically 10% from the measured ones, and within 25% four times in five, though small ones can be far off."}, "notes": ["The gradients are for atoms at rest. Vzz is the tensor's principal value of largest size. A coupling is the size of eQVzz/h, for the isotope's tabulated quadrupole moment Q (Stone, IAEA, INDC(NDS)-0833, 2021). A site's number counts its element's sites in the structure's order."], "caution": "Some of these results are doubtful; see the notes after them.", "values": {"sites": {"Nb1": {"Vzz_1e21_V_per_m2": -6.9, "asymmetry": 0.0, "isotope": "93Nb", "quadrupole_coupling_size_MHz": 53.4, "highest_NQR_line_MHz": 8.9}, "Nb2": {"Vzz_1e21_V_per_m2": 2.19, "asymmetry": 0.57, "isotope": "93Nb", "quadrupole_coupling_size_MHz": 16.9, "highest_NQR_line_MHz": 2.74}, "Al": {"Vzz_1e21_V_per_m2": 0.38, "asymmetry": 0.0, "Vzz_axis": "along c (towards a neighbouring Nb)", "isotope": "27Al", "quadrupole_coupling_size_MHz": 1.36, "highest_NQR_line_MHz": 0.408}, "P": {"Vzz_1e21_V_per_m2": 2.77, "asymmetry": 0.08}}}, "structure": {"cell": {"a": 6.629, "c": 11.722}, "sites": [["Nb", "4c", 0, 0, 0], ["Nb", "16l", 0.1591, 0.6591, 0.1434], ["Al", "4a", 0, 0, 0.25], ["P", "8h", 0.3624, 0.8624, 0]], "relaxed_in": "r²SCAN", "starting_structure": "a guess, made by putting other elements into another crystal's structure, and relaxing or resizing it with learned potentials"}, "ground_state": {"method": "r²SCAN", "program": "dft", "energy_above_hull_meV_per_atom": 17, "magnetic_order": "none"}, "notes_on_the_results": {"notes": ["By Löwdin's projections, Al's p orbital along the axis of Vzz holds 0.85 electrons, and the two across it 0.85 each on average. These counts move charge from anions to cations, so they compare only between sites with like neighbours, and to about 0.03 electron. In our tests an imbalance of under 0.2 electron followed the gradient poorly.", "At Nb1, Nb2 and P, a coarser mesh of k-points may change the gradient by up to a quarter, or by 0.04 × 10²¹ V/m² where it is small."]}, "run_times": {"this_property": ["r²SCAN single point with electric field gradients, 2 runs (16 atoms): 6 s (432 k-points) and 9 s (800 k-points) on 16 vCPUs (AMD EPYC).", "r²SCAN single point (16 atoms, 432 k-points): 10 s on 16 vCPUs (AMD EPYC).", "Together these used 6.7 vCPU-minutes."]}}